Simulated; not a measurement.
{"formula": "Sn3Te2Cl2", "space_group": "C2/m", "property": "refractive index and optical absorption", "method": {"name": "r²SCAN+rVV10 by independent particles, moved to HSE06's gap, without excitons, local fields, phonons or spin–orbit coupling", "program": "dft", "known_error": "In our tests on 54 crystals with direct gaps over 1.2 eV, it missed the refractive index measured below the gap by 3% on average, while Abbe numbers were about a quarter too high, and absorption near the edge was often only half the measured."}, "notes": ["Local fields would lower the index and the absorption most for light polarised perpendicular to its layers. In our tests on four layered semiconductors, that index less the one within the layers was 0.2 to 0.6 too high, so a large birefringence may be half the real one, and a small one many times too small or of the wrong sign. If p, d or f levels of Te form a band edge, spin–orbit coupling mixes them, which can shrink the spread between polarisations.", "Coordinates of k are in the reciprocal axes of the conventional cell."], "caution": "Some of these results are doubtful; see the notes after them.", "values": {"refractive_index_at_long_wavelengths": 3.54, "electronic_permittivity": 12.9, "refractive_index_at_589_nm": 4.27, "refractive_index_at_589_nm_by_polarisation": {"at 41° from c": 3.33, "along b": 4.14, "at 48° from a": 5.32}, "birefringence_at_long_wavelengths": 1.324, "birefringence_at_589_nm": 1.993, "abbe_number": null, "onset_of_direct_absorption_at_1_per_μm_eV": 1.16, "onset_above_band_gap_eV": 0.78, "onset_of_direct_absorption_at_10_per_μm_eV": 1.55, "direct_absorption_at_589_nm_per_μm": 28, "efficiency_of_an_ideal_solar_cell_0.5_μm_thick_by_direct_absorption_percent": 5.1}, "structure": {"cell": {"a": 15.903, "b": 4.246, "c": 6.508, "beta": 96.83}, "sites": [["Sn", "2a", 0, 0, 0], ["Sn", "4i", 0.2624, 0, 0.7892], ["Te", "4i", 0.1394, 0, 0.3862], ["Cl", "4i", 0.4106, 0, 0.1609]], "relaxed_in": "r²SCAN+rVV10", "starting_structure": "a guess, made by putting other elements into a known structure and scaling its cell"}, "ground_state": {"method": "r²SCAN+rVV10", "program": "dft", "energy_above_hull_meV_per_atom": 56, "magnetic_order": "none"}, "notes_on_the_results": {"notes": ["Every transition is moved up by 0.23 eV, which makes the least direct gap 1.08 eV, as in HSE06. The band gap in HSE06 is 0.39 eV, and without phonons nothing is absorbed between the two.", "The transition across r²SCAN+rVV10's least direct gap, at a point near k = (0.5, 0, 0.19), is allowed: its Kane energy 2|p|²/m is 1.95 eV, as a mean over polarisations.", "Some polarisation reaches 1 per μm at 1.09 eV, and at 1.67 eV all of them do, a spread of 0.58 eV. The first polarisation lies at 19° from c and the last along b, 90° apart.", "Up to 8 eV, the mean ε₂, smoothed by 0.1 eV, has peaks of 19 at 2.3 eV and 12 at 3.9 eV.", "Light of 589 nm lies above the direct gap, so the index there is the real part of a complex one, which we haven't tested and which can change fast with the wavelength. The mean index doesn't rise from 656 nm to 486, where it is 4.38 and 3.23, so it has no Abbe number.", "The mean indices, the absorption, its onsets and the efficiency are from n and k averaged over the three principal polarisations, whose permittivities are the eigenvalues of the complex tensor. The electronic permittivity is the mean of those eigenvalues in the static limit, and so needn't be the mean index squared. At 589 nm the three polarisations have indices of 3.35, 4.14 and 5.34, and coefficients 4πk/λ of 9.4, 9.2 and 65 per μm. The principal polarisations aren't all linear here, so their indices differ from those of linear ones, which give the birefringence. The onsets that are given for single polarisations are for linear ones, which needn't be these. Where the polarisations differ much, a real film or powder can be far from their mean, depending on its grains' size and orientation.", "Sunlight (AM1.5G) offers 67.1 mA/cm² above the band gap of 0.39 eV, of which a film 500 nm thick on a mirror, with no reflection at its front, absorbs 41.8 by direct transitions. With only the radiative loss of a perfect absorber with that gap, a film's efficiency would be 5.1%. With so indirect a gap a real film also absorbs with a phonon's help, as silicon does, and could be far more efficient.", "Spin–orbit coupling, which is left out, narrows the least direct gap by 0.12 eV, and may move the onsets by as much. A solar cell's efficiency could be far from this one.", "The onsets share the error of HSE06's gap. In our tests on 27 semiconductors to which it gave under 1 eV, HSE06 missed the measured gap by 0.2 eV on average.", "The remaining notes are on the crystal's structure and ground state.", "The crystal's relaxation moved far from the starting structure.", "In r²SCAN+rVV10, a gap as narrow as this crystal's is often half the real one, or less."]}, "run_times": {"this_property": ["HSE06 single point with band energies (7 atoms, 80 k-points, bands at 4 k-points): 26 s on 16 vCPUs (Intel Xeon).", "r²SCAN+rVV10 single point with independent-particle optics (7 atoms, 162 k-points, 83 bands, k·p interpolation between the k-points): 58 s on 4 vCPUs (Intel Xeon).", "r²SCAN+rVV10 single point with independent-particle optics (7 atoms, 162 k-points, 1 k-point for the optics, 12 empty bands): 29 s on 4 vCPUs (Intel Xeon).", "Together these used 13 vCPU-minutes."]}}